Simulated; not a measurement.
{"reaction": "SiF3(O2CH) → SiHF3 + CO2", "what": "β-Hydride elimination from O2CH in trifluoro(formato)silane, in the gas", "ligands": {"O2CH": "formato"}, "about": "Each species is calculated as one uncharged molecule in vacuum, in its lowest form found, whatever its form in a real solid, liquid or vapour. Molecules are chosen to fill series, and some have never been made.", "series": ["β-Hydride elimination from X in SiF3X, in the gas", "β-Hydride elimination from O2CH in Si(O2CH)Z3, in the gas"], "method": {"program": "The DFT code, in Gaussian basis sets, with all electrons and scalar relativity (X2C).", "structures": "Shapes, conformers and spins were searched with the learned potential OrbMol-v2. The lowest few of each spin were then relaxed in PBE0-D3(BJ), which also gave the harmonic vibrations. That used x2c-TZVPPall on C and H, and the energies' basis on other atoms.", "energies": "Single points on those structures, each with a search for lower electronic states, in x2c-TZVPPall (quadruple zeta from K on) with added diffuse functions, and with no counterpoise correction. Open shells are unrestricted, and so is a singlet where that lowers it. Each species has the spin that is lowest in ωB97M-V, which is the main method. ωB97M(2) is a double hybrid.", "CCSD(T)": "On restricted Hartree–Fock orbitals, in x2c-TZVPPall, plus MP2's change on going to x2c-QZVPPall with added diffuse functions. Hf to Hg instead have cc-pwCVTZ-PP and cc-pwCVQZ-PP, with core potentials. The valence is correlated, with any shells just under it, and the rest is frozen. It isn't extrapolated to a complete basis.", "thermal_terms": "An ideal gas at 1 bar, of rigid rotors with PBE0-D3(BJ)'s unscaled harmonic vibrations. The entropy of modes under about 100 cm⁻¹ is damped by Grimme's formula. Only one conformer counts, so entropies and free energies of floppy molecules are rough. All the methods share these terms, and the spin–orbit shift.", "charges_and_bond_orders": "Intrinsic charges and spin populations come from the DFT code's own form of intrinsic atomic orbitals, and bond orders are Wiberg–Mayer indices in similar orbitals.", "spin_orbit_coupling": "Only degenerate radicals' first-order lowering is counted, from their PBE0 orbitals, or for a free atom from the DFT code's built-in PBE atom."}, "check_against_measurements": "This kind of step is unchecked, as the check had no such case. On 16 measured enthalpies of reductive elimination (of H2, CH4, SiH4 or a halogen, mostly from groups 13 and 14), ωB97M-V is off by a mean of 11 kJ/mol (3.7%), and passes the marks that were set beforehand.", "check_of_the_search": "Of 139 random reactions that were searched again, with 2.5 times the effort and other random starts, 0 of 263 species and 2 of 32 saddles came out over 4 kJ/mol lower. The largest fall in a barrier was 41 kJ/mol (13%). The reaction enthalpies moved by a mean of 0.1 kJ/mol (0.04%). That leaves out 1 whose repeat hadn't ended.", "products_less_reactants": {"enthalpy_at_298_K_kJ_per_mol": {"ωB97M-V": 65.9, "PBE0-D3(BJ)": 62.3, "r²SCAN-D4": 61.0, "ωB97M(2)": 57.6, "CCSD(T)": 64.8}, "agreement": "The 5 values agree on its sign. They span 8 kJ/mol, or 13% of ωB97M-V's.", "its_parts_kJ_per_mol": {"ωB97M-V electronic energy": 76.1, "spin–orbit shift": 0.0, "PBE0-D3(BJ) zero-point energy": -11.5, "heating to 298 K": 1.3}, "PBE0-D3(BJ)_entropy_at_298_K_J_per_mol_K": 136, "ωB97M-V_Gibbs_energy_at_1_bar_kJ_per_mol": {"298 K": 25, "500 K": -3, "700 K": -32}, "D3(BJ)_dispersion's_part_of_PBE0's_value_kJ_per_mol": 6.1}, "barrier": {"path": "One step, in the reactant's spin, in which a hydrogen moves from the ligand's β carbon to the centre, through a four-membered ring. No other mechanism was searched, and one may be faster.", "search": "It's the lowest found in 16 tries with the learned potential OrbMol-v2, refined in PBE0-D3(BJ). It was followed downhill to both sides in PBE0-D3(BJ) too.", "check_against_measurements": "This reaction counts as unchecked, as the check had too few cases like it. A check on 9 measured activation energies (of β-hydride elimination from alkyls of B, Al and Ga, and of the decay of SiH4, Si2H6 and GeH4) missed its marks, as only 5 gave a saddle in PBE0. With ωB97M-V added for such saddles, 9 of the same cases give one, and ωB97M-V is off by a mean of 10 kJ/mol (6.3%), and most on Si2H6, whose saddle lies under its products. Its changes between like molecules are 83% off, and too few are clear for a verdict.", "from_the_separate_reactants_to_the_saddle_without_tunnelling": {"enthalpy_at_298_K_kJ_per_mol": {"ωB97M-V": 232.6, "PBE0-D3(BJ)": 218.5, "r²SCAN-D4": 210.5, "ωB97M(2)": 234.6, "CCSD(T)": 243.0}, "agreement": "The 5 values agree on its sign. They span 32 kJ/mol, or 14% of ωB97M-V's.", "its_parts_kJ_per_mol": {"ωB97M-V electronic energy": 244.5, "spin–orbit shift": 0.0, "PBE0-D3(BJ) zero-point energy": -10.5, "heating to 298 K": -1.4}, "PBE0-D3(BJ)_entropy_at_298_K_J_per_mol_K": -10, "ωB97M-V_Gibbs_energy_at_1_bar_kJ_per_mol": {"298 K": 236, "500 K": 237, "700 K": 239}, "D3(BJ)_dispersion's_part_of_PBE0's_value_kJ_per_mol": -0.3}, "saddle_in_PBE0-D3(BJ)": {"imaginary_wavenumber_cm⁻¹": 509, "breaking": [{"bond": "C–H", "length_Å": 1.469, "order": 0.35}, {"bond": "Si–O", "length_Å": 1.923, "order": 0.35}], "forming": [{"bond": "Si–H", "length_Å": 1.625, "order": 0.42}], "moving_hydrogen's_intrinsic_charge_e": -0.11, "centre's_intrinsic_charge_e": 1.93, "atoms_Å": "Si 0.000 0.000 0.000; F -0.686 -0.976 -1.055; F -1.225 0.872 0.459; F 1.078 0.715 -0.894; O 0.963 0.525 1.579; C 1.084 -0.652 1.923; O 1.474 -1.439 2.680; H 0.393 -1.343 0.826"}}, "rates": {"method": "Transition-state theory for this one path, with no tunnelling or recrossing. It's capped where the step or its reverse would outrun the collisions of hard spheres 5 Å across. It's the forward rate alone, in the high-pressure limit, so a small molecule at a reactor's pressure can be far slower, and a surface far faster. The rates aren't checked against measurements, and an error of 10 kJ/mol changes one 8-fold at 300 °C. The methods share their entropies, whose error can be tenfold too, and isn't in the spread.", "200 °C": {"log10_of_the_rate_per_s": {"ωB97M-V": -13.2, "PBE0-D3(BJ)": -11.6, "r²SCAN-D4": -10.7, "ωB97M(2)": -13.4, "CCSD(T)": -14.3}, "spread_across_methods_in_powers_of_ten": 3.6, "in_ωB97M-V": {"set_by": "the saddle", "ΔH_kJ_per_mol": 232, "log10_of_the_prefactor_of_exp(−ΔH/RT)_per_s": 12.4}}, "300 °C": {"log10_of_the_rate_per_s": {"ωB97M-V": -8.6, "PBE0-D3(BJ)": -7.3, "r²SCAN-D4": -6.6, "ωB97M(2)": -8.8, "CCSD(T)": -9.6}, "spread_across_methods_in_powers_of_ten": 3.0, "in_ωB97M-V": {"set_by": "the saddle", "ΔH_kJ_per_mol": 232, "log10_of_the_prefactor_of_exp(−ΔH/RT)_per_s": 12.5}}, "400 °C": {"log10_of_the_rate_per_s": {"ωB97M-V": -5.4, "PBE0-D3(BJ)": -4.3, "r²SCAN-D4": -3.7, "ωB97M(2)": -5.5, "CCSD(T)": -6.2}, "spread_across_methods_in_powers_of_ten": 2.5, "in_ωB97M-V": {"set_by": "the saddle", "ΔH_kJ_per_mol": 231, "log10_of_the_prefactor_of_exp(−ΔH/RT)_per_s": 12.6}}}, "species": [{"species": "SiF3(O2CH)", "name": "trifluoro(formato)silane", "formula": "CHF3O2Si", "spin": "singlet", "starts_relaxed": {"by the learned potential": 32, "by DFT, until clearly higher": 4}, "in_PBE0-D3(BJ)": {"bonds_to_the_centre": [{"ligand": "F", "count": 3, "distances_Å": {"Si–F": 1.562}, "bond_order": 0.7, "relaxed_force_constant_N_per_m": 624, "ligand's_intrinsic_charge_e": -0.54}, {"ligand": "O2CH", "count": 1, "binds": "by 1 of its 2 possible donor atoms", "distances_Å": {"Si–O": [1.642, 2.913]}, "sum_of_those_bonds'_orders": 0.75, "relaxed_force_constant_N_per_m": 433, "ligand's_intrinsic_charge_e": -0.47}], "angles_degrees": {"F–Si–F": [109, 110], "F–Si–O": [105, 112]}, "centre's_charge_e": {"intrinsic": 2.09, "Bader": 3.33}, "dipole_moment_D": 2.1, "highest_filled_level_eV": -9.29, "orbital_gap_eV": 8.2, "zero_point_energy_kJ_per_mol": 89.6, "entropy_at_298_K_J_per_mol_K": 356, "strongest_harmonic_infrared_bands_[cm⁻¹,km/mol]": [[926, 220], [1016, 179], [1026, 212], [1197, 517], [1842, 293]], "atoms_Å": "Si 0.000 0.000 0.000; F 0.106 -1.144 -1.058; F -1.207 0.922 -0.372; F 1.307 0.855 0.001; O -0.345 -0.585 1.495; C 0.488 -1.427 2.141; O 1.523 -1.812 1.698; H 0.075 -1.697 3.119"}}, {"species": "SiHF3", "name": "trifluorosilane", "formula": "HF3Si", "spin": "singlet", "starts_relaxed": {"by the learned potential": 16, "by DFT, until clearly higher": 3}, "in_PBE0-D3(BJ)": {"bonds_to_the_centre": [{"ligand": "H", "count": 1, "distances_Å": {"Si–H": 1.46}, "bond_order": 0.88, "relaxed_force_constant_N_per_m": 318, "ligand's_intrinsic_charge_e": -0.18}, {"ligand": "F", "count": 3, "distances_Å": {"Si–F": 1.573}, "bond_order": 0.69, "relaxed_force_constant_N_per_m": 591, "ligand's_intrinsic_charge_e": -0.55}], "angles_degrees": {"F–Si–F": [108], "F–Si–H": [111]}, "centre's_charge_e": {"intrinsic": 1.83, "Bader": 3.2}, "dipole_moment_D": 1.34, "highest_filled_level_eV": -11.26, "orbital_gap_eV": 11.25, "zero_point_energy_kJ_per_mol": 47.0, "entropy_at_298_K_J_per_mol_K": 278, "strongest_harmonic_infrared_bands_[cm⁻¹,km/mol]": [[414, 66], [828, 40], [849, 79], [992, 492], [2356, 57]], "atoms_Å": "Si 0.000 0.000 0.000; H 1.068 -0.788 -0.609; F 0.428 1.508 0.130; F -0.339 -0.542 1.437; F -1.306 -0.068 -0.873"}}, {"species": "CO2", "name": "carbon dioxide", "formula": "CO2", "smiles": "O=C=O", "spin": "singlet"}], "run_times": ["search over shapes, conformers and spins, with the learned potential OrbMol-v2, 3 runs (3 to 8 atoms): 7 to 43 s each on 4 vCPUs (AMD EPYC).", "PBE0-D3(BJ) relaxations and vibrations, in the DFT code, 3 runs (3 to 8 atoms): 24 to 183 s each on 4 vCPUs (AMD EPYC).", "single points in four functionals, with PBE0's charges and bond orders, in the DFT code, 4 runs (3 to 8 atoms): 15 to 67 s each on 4 vCPUs (AMD EPYC).", "CCSD(T) in a triple-zeta basis, and MP2 in a quadruple-zeta one, in the DFT code, 2 runs (8 atoms): 58 to 66 s each on 8 vCPUs (AMD EPYC).", "CCSD(T) in a triple-zeta basis, and MP2 in a quadruple-zeta one, in the DFT code, 2 runs (3 to 5 atoms): 6 to 9 s each on 4 vCPUs (AMD EPYC).", "search for the saddle point, with the learned potential OrbMol-v2 (8 atoms): 69 s on 4 vCPUs (AMD EPYC).", "PBE0-D3(BJ) saddle search and vibrations, in the DFT code (8 atoms): 216 s on 4 vCPUs (AMD EPYC)."]}